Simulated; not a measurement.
{"formula": "Cu3TaS4", "space_group": "P-43m", "property": "phonon spectrum", "method": {"name": "harmonic phonons by finite displacements in r²SCAN", "program": "The DFT code for the forces and phonopy 4.13 for the interpolation, with our own scripts for the force constants and sums", "known_error": "In our tests of r²SCAN on insulators without moments, the highest optical frequency at Γ, without any longitudinal shift, was typically 1.3% from the measured one (91 crystals) and the entropy at 298 K 1.2% (62), with nine in ten within about 6 and 4%, but one soft polar mode was 30% too low."}, "notes": ["The force constants are from frozen waves at 6 distinct wavevectors, on a superlattice that is at least 19 Å across.", "The LO–TO splitting is from Born charges and ε∞ found by perturbation theory with r²SCAN.", "The optical frequencies at Γ are without the shift of the longitudinal modes.", "The sums over the modes are given whether or not the crystal survives to each temperature, and leave out anharmonicity and thermal expansion.", "An instability between the calculated wavevectors could be missed, as could a weak one to a uniform strain.", "The Debye temperature is that of a Debye spectrum with the same mean frequency, and can lie far from the usual one, which rests on the sound waves.", "The dispersion's lines are in the reciprocal axes of the conventional cell, and run from Γ up to the wave that doubles the primitive cell. A point with * is interpolated, which is least sure for the lowest branches, and can make a real mode imaginary. At ζ = 0 the longitudinal modes have their shift for that direction.", "The values leave out spin–orbit coupling.", "The remaining notes are on the crystal's structure and ground state.", "r²SCAN puts Cu's and Ag's filled d levels too high, so such a compound's gap is typically 0.6 to 1.1 eV too narrow, and can close."], "values": {"has_imaginary_modes": false, "highest_frequency_cm-1": 422, "optical_frequencies_at_gamma_cm-1": [85, 85, 85, 116, 116, 116, 181, 181, 181, 226, 226, 226, 241, 241, 241, 269, 269, 413, 413, 413, 420], "highest_longitudinal_frequency_at_gamma_cm-1": 422, "frequencies_at_zone_boundary_cm-1": {"X": [43, 43, 75, 75, 86, 88, 116, 116, 130, 166, 181, 181, 219, 219, 237, 248, 248, 255, 256, 262, 412, 412, 419, 421], "M": [44, 63, 78, 78, 92, 92, 120, 130, 130, 154, 174, 182, 211, 229, 229, 247, 252, 253, 261, 261, 415, 417, 417, 419], "R": [48, 48, 48, 98, 98, 98, 135, 135, 135, 152, 152, 183, 219, 219, 219, 241, 241, 268, 268, 268, 420, 420, 420, 420]}, "dispersion_cm-1": {"(ζ, 0, 0)": {"ζ = 0": [0, 0, 0, 85, 85, 85, 116, 116, 116, 181, 181, 181, 226, 226, 226, 241, 241, 242, 269, 269, 413, 413, 420, 422], "ζ = 1/8*": [15, 15, 33, 84, 84, 86, 116, 116, 117, 179, 181, 181, 225, 225, 227, 242, 242, 243, 268, 268, 413, 413, 420, 422], "ζ = 1/4*": [28, 28, 61, 81, 81, 87, 116, 116, 121, 176, 181, 181, 222, 222, 231, 245, 245, 246, 265, 266, 413, 413, 420, 422], "ζ = 3/8*": [39, 39, 77, 77, 80, 88, 116, 116, 126, 170, 181, 181, 220, 220, 235, 247, 247, 250, 261, 263, 412, 412, 419, 421], "ζ = 1/2": [43, 43, 75, 75, 86, 88, 116, 116, 130, 166, 181, 181, 219, 219, 237, 248, 248, 255, 256, 262, 412, 412, 419, 421]}, "(ζ, ζ, 0)": {"ζ = 0": [0, 0, 0, 85, 85, 85, 116, 116, 116, 181, 181, 181, 226, 226, 226, 241, 241, 242, 269, 269, 413, 413, 420, 422], "ζ = 1/8*": [21, 30, 40, 83, 84, 85, 116, 117, 117, 178, 180, 181, 223, 226, 226, 243, 244, 244, 267, 267, 413, 414, 420, 422], "ζ = 1/4": [41, 53, 70, 78, 82, 85, 118, 120, 121, 172, 179, 181, 218, 226, 227, 247, 248, 251, 263, 263, 413, 415, 419, 421], "ζ = 3/8*": [52, 57, 79, 80, 87, 88, 120, 125, 127, 161, 176, 182, 213, 228, 228, 247, 252, 254, 260, 261, 414, 416, 419, 420], "ζ = 1/2": [44, 63, 78, 78, 92, 92, 120, 130, 130, 154, 174, 182, 211, 229, 229, 247, 252, 253, 261, 261, 415, 417, 417, 419]}, "(ζ, ζ, ζ)": {"ζ = 0": [0, 0, 0, 85, 85, 85, 116, 116, 116, 181, 181, 181, 226, 226, 226, 241, 241, 242, 269, 269, 413, 413, 420, 422], "ζ = 1/8*": [33, 33, 47, 82, 84, 84, 117, 117, 118, 178, 178, 181, 224, 224, 225, 245, 245, 245, 267, 267, 414, 414, 420, 421], "ζ = 1/4*": [55, 55, 72, 80, 84, 84, 121, 121, 123, 171, 171, 182, 222, 222, 223, 248, 248, 254, 263, 263, 415, 415, 419, 421], "ζ = 3/8*": [54, 54, 57, 93, 93, 95, 128, 128, 131, 160, 160, 183, 220, 220, 220, 244, 244, 264, 266, 266, 418, 418, 419, 421], "ζ = 1/2": [48, 48, 48, 98, 98, 98, 135, 135, 135, 152, 152, 183, 219, 219, 219, 241, 241, 268, 268, 268, 420, 420, 420, 420]}}, "density_of_states": {"bin_width_cm-1": 25, "percent_of_modes": [0, 3, 9, 13, 8, 4, 5, 7, 8, 13, 12, 0, 0, 0, 0, 0, 17]}, "mean_frequency_cm-1": 205, "mean_frequency_by_element_cm-1": {"Cu": 127, "Ta": 165, "S": 274}, "debye_temperature_of_the_mean_frequency_K": 394, "widest_gap_cm-1": 143, "branch_groups": [{"branches": 6, "range_cm-1": [0, 98], "kinetic_energy_percent": {"Cu": 66, "S": 18, "Ta": 16}}, {"branches": 3, "range_cm-1": [116, 135], "kinetic_energy_percent": {"Cu": 60, "Ta": 35}}, {"branches": 3, "range_cm-1": [152, 183], "kinetic_energy_percent": {"Cu": 74, "S": 13, "Ta": 12}}, {"branches": 8, "range_cm-1": [211, 269], "kinetic_energy_percent": {"S": 87, "Cu": 12}}, {"branches": 4, "range_cm-1": [412, 422], "kinetic_energy_percent": {"S": 86, "Ta": 13}}], "zero_point_energy_meV_per_atom": 38.2, "vibrational_free_energy_meV_per_atom": {"50 K": 38, "100 K": 34, "200 K": 16, "298 K": -11, "600 K": -137, "1000 K": -363}, "vibrational_entropy_J_per_K_mol_atoms": {"50 K": 3.7, "100 K": 10.6, "200 K": 22.5, "298 K": 31.1, "600 K": 47.6, "1000 K": 60.2}, "isochoric_heat_capacity_J_per_K_mol_atoms": {"50 K": 6.6, "100 K": 13.7, "200 K": 20.3, "298 K": 22.6, "600 K": 24.3, "1000 K": 24.7}, "isochoric_specific_heat_at_298_K_J_per_g_K": 0.361, "mean_on_site_force_constant_N_per_m": {"Cu": 74, "Ta": 451, "S": 163}, "rms_displacement_along_one_axis_at_298_K_Å": {"Cu": 0.122, "Ta": 0.077, "S": 0.098}, "rms_displacement_along_one_axis_at_0_K_Å": {"Cu": 0.052, "Ta": 0.03, "S": 0.05}}, "measured": ["Measured on TaCu3S4 (P-43m): highest zone-centre phonon 413 cm⁻¹ (nanostructure, Raman)."], "structure": {"cell": {"a": 5.493}, "sites": [["Cu", "3c", 0, 0.5, 0.5], ["Ta", "1b", 0.5, 0.5, 0.5], ["S", "4e", 0.2576, 0.2576, 0.2576]], "relaxed_in": "r²SCAN", "starting_structure": "a calculated one from the Materials Project"}, "ground_state": {"method": "r²SCAN", "program": "dft", "energy_above_hull_meV_per_atom": 0, "magnetic_order": "none"}, "notes_on_the_results": {"notes": ["The zone's boundary is listed only where a wave doubles the cell. The softest mode there has 39% of its kinetic energy on Cu, 38% on Ta and 23% on S, and moves the atoms mostly across the wavevector. Cu moves furthest."]}, "run_times": {"this_property": ["r²SCAN single point, 5 runs (8 atoms, 128 k-points): 9 to 20 s each on 4 vCPUs (AMD EPYC), summing to 85 s.", "r²SCAN single point, 25 runs: from 12 s (16 atoms, 64 k-points) to 46 s (32 atoms, 32 k-points) on 16 vCPUs (AMD EPYC), summing to 8.9 min.", "r²SCAN DFPT permittivity and Born charges with their ground state (8 atoms, 5×5×5 k-mesh, further k-points of its own for the field's response): 19 s on 4 vCPUs (AMD EPYC).", "phonopy, phonon spectrum and thermal properties from given force constants (8 atoms): 2 s on 4 vCPUs (AMD EPYC).", "phonopy, phonon density of states from given force constants (8 atoms): 2 s on 4 vCPUs (AMD EPYC).", "phonopy, phonon dispersion from given force constants (8 atoms): 2 s on 4 vCPUs (AMD EPYC).", "Together these used 2.5 vCPU-hours."]}}